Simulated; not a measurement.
{"formula": "BaSiN2", "space_group": "Cmce", "property": "point defect", "of": {"defect": "interstitial H"}, "method": {"name": "HSE06 supercell at one k-point, with the atoms held where r²SCAN left them after a search in PBEsol, and corrected for its size", "program": "VASP 6.6.1, with our DFT code for the band gap and the permittivities, and pydefect 0.10.1 for the correction", "known_error": "Hydrogen's levels were 0.09 eV from measured ones on average in eight semiconductors, though in wide gaps it came out deep where a shallow state is also seen."}, "notes": ["Charges from +1 to −1 were calculated, in a supercell of 64 atoms whose images lie 9.9 Å apart. There, at one mean-value k-point, away from Γ, VASP relaxed twelve defect structures with PBEsol, and then, with r²SCAN, the best at each charge that the defect held. A relaxation stops, often at its first step in the second functional, once it is predicted to gain under 4 meV more in the first or 8 meV in the second, and that gain is counted. One that runs out of steps may have up to 50 meV left. The size correction (after Kumagai and Oba) uses a static permittivity of 14.2 to 15.8 by axis.", "Only its likeliest places were calculated, so a lower one may have been missed. Only the nearest neighbours are listed, so longer bonds may be left out.", "The remaining notes are on the crystal's structure and ground state.", "The gap in r²SCAN is typically 20 to 30% too narrow, by our tests."], "caution": "Some of these results are doubtful; see the notes after them.", "structure": {"cell": {"a": 5.612, "b": 11.447, "c": 7.594}, "sites": [["Ba", "8f", 0, 0.1639, 0.0639], ["Si", "8f", 0, 0.0487, 0.6402], ["N", "8e", 0.25, 0.4045, 0.25], ["N", "8f", 0, 0.1012, 0.4201]], "relaxed_in": "r²SCAN", "starting_structure": "a measured one from the Crystallography Open Database"}, "values": {"host_band_gap_eV": 4.12, "stable_charges": [1, -1], "transition_levels": [{"charges": "+1/-1", "above_valence_band_eV": 2.56, "below_conduction_band_eV": 1.56}]}, "ground_state": {"method": "r²SCAN", "program": "our DFT code", "energy_above_hull_meV_per_atom": 0, "magnetic_order": "none"}, "notes_on_the_results": {"notes": ["VASP then ran HSE06 on three of the defect's structures and on the perfect cell, with the atoms held. Those are the states that were stable in r²SCAN or might become so, and the hybrid hasn't tested any other charge. The valence-band top is the perfect cell's highest level, moved by r²SCAN's step from its k-point to the true top, and the gap of 4.1 eV is HSE06's by our DFT code.", "As the Fermi level rises through the gap, the defect's charge goes from +1 to −1. (+1/−1) lies 2.56 eV above the valence-band top and 1.56 eV below the conduction-band bottom. It takes more than one electron at once (negative U), and there the charge 0 lies 0.75 eV higher.", "Counting from the valence-band top, the study from r²SCAN's energies, in the same gap, has (+1/−1) at 2.52 eV.", "At a charge of +1, it has 1 N at 1.01 Å. At a charge of −1, it has 1 Si at 1.67 Å and 2 Ba at 2.18 to 2.31 Å.", "HSE06 often makes so wide a gap too narrow, by a few tenths of an eV or, in the widest, by over 2 eV, so levels may lie further from one edge or both than is given, and one just inside the true gap may be missed."]}, "run_times": {"this_property": ["Our DFT code, r²SCAN single point (16 atoms, 45 k-points): 7 s on 4 vCPUs (AMD EPYC).", "Our DFT code, HSE06 single point with band energies (16 atoms, 32 k-points, bands at 4 k-points): 44 s on 16 vCPUs (AMD EPYC).", "Our DFT code, r²SCAN single point with band energies (16 atoms, 90 k-points, bands at 4 k-points): 12 s on 4 vCPUs (AMD EPYC).", "Our DFT code, r²SCAN DFPT Γ-point phonons, permittivity and Born charges with their ground state (16 atoms, 45 k-points, further k-points of its own for the field's response): 33 s on 16 vCPUs (AMD EPYC).", "pydefect, finite-size charge corrections, 14 runs: 2 to 3 s each on 4 vCPUs (AMD EPYC), summing to 38 s.", "Its runs, timed or not, include those on the perfect crystal, and the semilocal search for the defect's structures."]}}